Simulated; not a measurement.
{"formula": "LaNb7O12", "space_group": "P2_1/c", "property": "point defect", "of": {"defect": "O vacancy", "site": ["O", "2a", 0, 0, 0]}, "method": {"name": "DD-RSH-CAM supercell at one k-point, with the atoms held where r²SCAN left them after a search in PBEsol, and corrected for its size", "program": "VASP 6.6.1, with our DFT code for the band gap and the permittivities, and pydefect 0.10.1 for the correction", "known_error": "Seven anion vacancies' levels were 0.2 eV from measured ones on average."}, "notes": ["Charges from +2 to −2 were calculated, in a supercell of 80 atoms whose images lie 9.2 Å apart. There, at one mean-value k-point, away from Γ, VASP relaxed 13 defect structures with PBEsol, and then, with r²SCAN, the best at each charge that the defect held. A relaxation stops, often at its first step in the second functional, once it is predicted to gain under 4 meV more in the first or 8 meV in the second, and that gain is counted. One that runs out of steps may have up to 50 meV left. The size correction (after Kumagai and Oba) uses a static permittivity of 24 to 39 by axis. Of three sites it is on the one that is lowest at a charge of 0, by 0.52 and 0.71 eV in PBEsol. Its other charges were started only there, and on another site its levels may differ. Of the 13 sites that O has, only three were calculated.", "VASP then ran DD-RSH-CAM on one of the defect's structures and on the perfect cell, with the atoms held. Those are the states that were stable in r²SCAN or might become so, and the hybrid hasn't tested any other charge. The valence-band top is the perfect cell's highest level, moved by r²SCAN's step from its k-point to the true top, and the gap of 1.2 eV is DD-RSH-CAM's by our DFT code. DD-RSH-CAM's share of exact exchange falls from 100% at short range to 10% at long range, which is the inverse of the crystal's electronic permittivity, and is half way between at 0.3 Å. Where a band edge is made of d levels whose shell isn't full, DD-RSH-CAM's gap can be far too wide: by 1 to 3 eV in the monoxides from MnO to NiO (Liu et al., 2020, J. Phys.: Condens. Matter 32, 015502). In our tests it is 0.7 eV too wide in TiO₂, whose shell is empty, and in LiCoO₂, whose cobalt has no moment, it is 6.5 eV where HSE06 gives 4.2."], "caution": "Some of these results are doubtful; see the notes after them.", "values": {"host_band_gap_eV": 1.22, "stable_charges": null, "transition_levels": [{"charges": "+2/+1", "above_valence_band_eV": null, "below_conduction_band_eV": null}, {"charges": "+1/0", "above_valence_band_eV": null, "below_conduction_band_eV": null}]}, "structure": {"cell": {"a": 10.797, "b": 9.226, "c": 10.341, "beta": 104.35}, "sites": [["La", "4e", 0.3335, 0.017, 0.0508], ["Nb", "4e", -0.0001, 0.1146, 0.8398], ["Nb", "4e", 0.1489, 0.6273, 0.9613], ["Nb", "4e", 0.1553, 0.1254, 0.6176], ["Nb", "4e", 0.2799, 0.1159, 0.4075], ["Nb", "4e", 0.2824, 0.6235, 0.2324], ["Nb", "4e", 0.4118, 0.6343, 0.0319], ["Nb", "4e", 0.419, 0.1192, 0.6846], ["O", "2a", 0, 0, 0], ["O", "2c", 0, 0, 0.5], ["O", "4e", 0.0043, 0.2323, 0.6839], ["O", "4e", 0.1363, 0.741, 0.621], ["O", "4e", 0.1388, 0.5056, 0.7839], ["O", "4e", 0.1508, 0.0089, 0.7937], ["O", "4e", 0.1508, 0.236, 0.9541], ["O", "4e", 0.2809, 0.7291, 0.4208], ["O", "4e", 0.2912, 0.2313, 0.2206], ["O", "4e", 0.4139, 0.7304, 0.6873], ["O", "4e", 0.4238, 0.2491, 0.0186], ["O", "4e", 0.4292, 0.502, 0.3562], ["O", "4e", 0.4309, 0.5007, 0.8621]], "relaxed_in": "r²SCAN", "starting_structure": "a calculated one from the Materials Project"}, "ground_state": {"method": "r²SCAN", "program": "our DFT code", "energy_above_hull_meV_per_atom": 0, "magnetic_order": "none"}, "notes_on_the_results": {"notes": ["As the Fermi level rises through the gap, the defect's charge seems to go from +2 to +1, then 0. (+2/+1) isn't settled: at a charge of +1, its electron might trap itself in so polar a crystal, and no distortion that would trap it was calculated. (+1/0) isn't settled: at a charge of +1, its electron might trap itself in so polar a crystal, and no distortion that would trap it was calculated. It isn't known whether the defect can turn negative.", "Counting from the valence-band top, the study from r²SCAN's energies, in HSE06's gap of 1.2 eV, has (+2/+1) not settled; (+1/0) not settled. Not all of that study's levels are settled.", "At a charge of +2, its 2 nearest Nb (at first 1.96 Å away) move about 0.3 Å outwards.", "At a charge of +2, DD-RSH-CAM leaves a force of 0.8 eV/Å, net of any in the perfect cell, on an atom, so that state might gain up to some tenths of an eV by relaxing.", "The remaining notes are on the crystal's structure and ground state.", "At its size, the gap in r²SCAN is typically 20 to 40% too narrow, by our tests, and can be under half the real one."]}, "run_times": {"this_property": ["Our DFT code, r²SCAN DFPT permittivity and Born charges with their ground state (80 atoms, 36 k-points, further k-points of its own for the field's response): 13 min on 16 vCPUs (AMD EPYC).", "Our DFT code, RPA@r²SCAN dielectric matrix at one q-point with its ground state (80 atoms, 1 k-point, 4,163 empty bands, 100 eV screening cutoff): 6.8 min on 16 vCPUs (AMD EPYC).", "Our DFT code, DD-RSH-CAM single point (80 atoms, 6 k-points): 8.0 min on 32 vCPUs (AMD EPYC).", "Our DFT code, r²SCAN single point (80 atoms, 12 k-points): 94 s on 4 vCPUs (Intel Xeon Platinum 8488C).", "Our DFT code, HSE06 single point (80 atoms, 6 k-points): 5.6 min on 32 vCPUs (AMD EPYC).", "Our DFT code, r²SCAN single point with band energies (80 atoms, 24 k-points, bands at 4 k-points): 76 s on 4 vCPUs (Intel Xeon 6975P-C).", "Our DFT code, r²SCAN DFPT Γ-point phonons, permittivity and Born charges with their ground state (80 atoms, 36 k-points, further k-points of its own for the field's response): 46 s on one H100 GPU.", "pydefect, finite-size charge corrections, 10 runs: 2 to 3 s each on 4 vCPUs, summing to 25 s.", "Its runs, timed or not, include those on the perfect crystal, and the semilocal search for the defect's structures."]}}